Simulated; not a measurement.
{"formula": "MnSeO4", "space_group": "Cmcm", "property": "effective masses", "method": {"name": "r²SCAN+U without spin–orbit coupling or phonons, as the bare bands' conductivity masses, averaged over each edge's carriers at 300 K", "program": "The DFT code and BoltzTraP2 26.3.1"}, "notes": ["A carrier's mass is the harmonic mean over directions.", "The distance to the next band is the least at one k-point, among the states within 0.1 eV of the edge.", "The moments are held in their order, which a real crystal may have lost at 300 K. Another order, even of nearly the same energy, can halve or double a heavy mass.", "These masses can depend strongly on the U, and with the same U two codes differed by a quarter in one of our tests. Real carriers in such a crystal may hop as small polarons, which are left out.", "Coordinates of k are in the reciprocal axes of the conventional cell.", "The remaining notes are on the crystal's structure and ground state.", "In our tests on oxides of divalent Mn or Ni, the gap in r²SCAN with a U was mostly too narrow, by up to 1.8 eV.", "r²SCAN+U can choose the wrong magnetic order, or give one to a crystal that really has none."], "caution": "Some of these results are doubtful; see the notes after them.", "structure": {"cell": {"a": 5.565, "b": 8.361, "c": 6.816}, "sites": [["Mn", "4a", 0, 0, 0], ["Se", "4c", 0, 0.3539, 0.25], ["O", "8f", 0, 0.2485, 0.0489], ["O", "8g", 0.2436, 0.4706, 0.25]], "relaxed_in": "r²SCAN+U (U = 1.7 eV on Mn)", "starting_structure": "a calculated one from the Materials Project"}, "values": {"electron_mass_mₑ": 0.5, "electron_masses_by_direction_mₑ": {"along a": 0.39, "along b": 0.54, "along c": 0.61}, "electron_density_of_states_mass_mₑ": 0.5, "effective_density_of_conduction_states_at_300_K_per_cm3": 8.8e+18, "conduction_bottom_at": "Γ", "distance_to_the_next_conduction_band_of_its_spin_eV": 1.4, "hole_mass_mₑ": 5.6, "hole_masses_by_direction_mₑ": {"along a": 2.6, "along b": 11, "along c": 14}, "hole_density_of_states_mass_mₑ": 8.8, "effective_density_of_valence_states_at_300_K_per_cm3": 6.6e+20, "valence_top_at": "zone-boundary point k = (0.5, 0.5, 0.5)", "distance_to_the_next_valence_band_of_its_spin_eV": 0.4}, "ground_state": {"method": "r²SCAN+U", "program": "dft", "energy_above_hull_meV_per_atom": 60, "magnetic_order": "antiferromagnetic"}, "notes_on_the_results": {"on_the_method": {"known_error": "We have no test on magnets or on bands as narrow as its holes', whose masses depend strongly on the functional and the U, and whose real carriers often hop as small polarons."}}, "run_times": {"this_property": ["r²SCAN+U single point with band energies, 5 runs (12 atoms, 240 k-points, spin-polarised): from 17 s (bands at 93 k-points) to 30 s (bands at 292 k-points) on 16 vCPUs (AMD EPYC), summing to 2.1 min.", "BoltzTraP2, band interpolation and Boltzmann transport (12 atoms, 6 bands, 520 irreducible k-points): 7 s on 4 vCPUs (Intel Xeon).", "Together these used 34 vCPU-minutes."]}}